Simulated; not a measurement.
{"formula": "AgUVO6", "space_group": "P2_1/c", "property": "band gap", "method": {"name": "HSE06, without phonons or spin–orbit coupling, but for the values that name the coupling", "program": "dft", "known_error": ""}, "notes": ["The change that spin–orbit coupling makes to the gap is from HSE06 made self-consistent with it.", "HSE06's band edges weren't searched for again with the coupling, so its gap with that may really be narrower.", "Coordinates of k are in the reciprocal axes of the conventional cell."], "caution": "The crystal's structure or ground state is in some doubt; see the notes after the results.", "values": {"band_gap_eV": 3.36, "gap_type": "indirect, but nearly direct", "valence_top_at": "zone-boundary point k = (0.5, 0.5, 0)", "conduction_bottom_at": "Γ", "least_direct_gap_eV": 3.38, "least_direct_gap_at": "zone-boundary point k = (0.5, 0, 0)", "band_gap_with_spin_orbit_eV": 3.2, "gap_type_with_spin_orbit": "direct, or nearly so", "least_direct_gap_with_spin_orbit_eV": 3.2}, "structure": {"cell": {"a": 6.083, "b": 8.304, "c": 10.442, "beta": 95.39}, "sites": [["Ag", "4e", 0.0228, 0.2161, 0.3206], ["U", "4e", 0.4885, 0.0197, 0.1839], ["V", "4e", 0.3686, 0.6494, 0.9617], ["O", "4e", 0.1166, 0.6398, 0.9964], ["O", "4e", 0.2053, 0.0869, 0.1557], ["O", "4e", 0.2274, 0.0491, 0.7832], ["O", "4e", 0.3745, 0.71, 0.7924], ["O", "4e", 0.4501, 0.0615, 0.3989], ["O", "4e", 0.4539, 0.6525, 0.5089]], "relaxed_in": "r²SCAN", "starting_structure": "a measured one from the Crystallography Open Database"}, "ground_state": {"method": "r²SCAN", "program": "dft", "energy_above_hull_meV_per_atom": 0, "band_gap_eV": 1.85, "band_gap_with_spin_orbit_eV": 1.58, "magnetic_order": "none"}, "notes_on_the_results": {"notes": ["A uranyl group also absorbs light from about 2.5 eV (Skrodzki et al., 2018, Sci. Rep. 8, 11629), by an excitation within the group, which a band gap leaves out.", "The remaining notes are on the crystal's structure and ground state.", "The ground state's band edges weren't searched for again with spin–orbit coupling, so its gap with that may be too wide."]}, "run_times": {"this_property": ["HSE06 single point with band energies (36 atoms, 24 k-points, bands at 4 k-points): 5.3 min on 32 vCPUs (Intel Xeon).", "HSE06 single point with band energies (36 atoms, 12 k-points, bands at 2 k-points): 6.8 min on 16 vCPUs (Intel Xeon).", "HSE06+SOC single point with band energies (36 atoms, 12 k-points, bands at 2 k-points): 4.9 h on 8 vCPUs (Intel Xeon).", "Together these used 44 vCPU-hours."]}}